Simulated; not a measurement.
{"material": "amorphous Al₀.₇Ge₀.₃O₁.₆₅ on 4H-SiC", "family": "amorphous insulators on GaN and silicon carbide", "design": {"channel": "4H-SiC", "host": "Al", "guest": "Ge", "share": 0.3, "nitrogen": 0}, "what": "one cell of amorphous Al₀.₇Ge₀.₃O₁.₆₅", "formula": "Al32Ge14O76", "method": "Quenched from the melt with the learned potential PET-MAD, which also gave the vibrations, and relaxed with its cell in r²SCAN (our DFT code). The gap with vibrations is from one snapshot, so its difference from the gap at rest is noisy. A gap is at Γ. It passes over one filled level for every 20 anions, and up to as many empty ones that are spread over fewer than ten atoms. Our DFT code is version 0.2.0, and VASP is version 6.6.1, in our patched build r10. PET-MAD gives forces in two ways, as the gradient of its energy and by a quicker direct prediction, which needn't agree with it. This cell was quenched with the gradient, and the glasses in the method's own check against measurements with the direct forces. The optical permittivity is from r²SCAN in VASP.", "check_against_measurements": {"summary": "Barriers for holes were compared with 18 photoemission values from three groups, mostly of simple oxides on GaN. A change of insulator within one group's values was 0.63 eV off, against 1.03 eV for predicting no change, but among the metal oxides alone it was hardly better than predicting no change. Barriers for electrons failed the same check (1.6 eV off, no better than no change), and oxynitrides, the interface's own dipole and the other properties are unchecked.", "properties": {"barrier for holes": {"bar": "missed, with an error in a change of 0.63 eV, where 0.5 was allowed and predicting no change gives 1.03", "least_change_taken_as_resolved": "0.65 eV"}}, "failed": {"barrier for electrons": "an error in a change of 1.63 eV, against a bar of 0.50 and 1.60 for predicting no change"}}, "known_limit": "Against 12 measured cases on GaN and SiC, ten of this method's conduction edges were within about 0.8 eV, as often high as low. MgO's was about 3 eV too low, and that of an oxide of Al and Ti 1.5 eV too high. So a change in the barrier for electrons between insulators was no better than predicting none.", "caveats": ["By our own rule, a cell is partly crystallised if its cations' strongest Bragg peak is over half a perfect crystal's. Glassy ones have 0.15 to 0.4 of it, and some lie between.", "The hybrid's gaps of these glasses can miss those of real films by about 2 eV either way. Silica's is 9.9 eV against a measured 8.9 (Afanas'ev and Stesmans, 2000), and MgO's barriers on GaN are 2.3 eV for holes and 0.1 for electrons, against a measured 1.2 and 2.8 (Supardan and colleagues, 2019)."], "quench_ps": 14.4, "partly_crystallised": false, "density_g_cm3": 3.12, "optical_permittivity_zz": 2.596, "gap_ev": {"r2scan": 3.445, "hse06": 4.609, "dielectric_dependent_pbe0": 6.76, "dielectric_dependent_pbe0_with_vibrations": 6.369}, "cations": {"Al": {"anions_around": 4.406, "median_bond_angstrom": 1.794}, "Ge": {"anions_around": 4.214, "median_bond_angstrom": 1.761}}, "largest_force_left_ev_angstrom": 0.027, "structure_from_learned_potential": {"lattice_angstrom": [[11.858, 0.0, 0.0], [0.0, 11.858, 0.0], [0.0, 0.0, 11.858]], "sites_fractional": [["O", 0.6617, 0.4059, 0.4975], ["O", 0.2862, 0.4859, 0.6938], ["O", 0.5507, 0.2146, 0.6366], ["O", 0.2613, 0.6197, 0.5506], ["O", 0.8271, 0.2689, 0.9161], ["O", 0.6788, 0.0183, 0.2715], ["O", 0.1366, 0.0193, 0.3995], ["Ge", 0.3298, 0.6641, 0.1216], ["O", 0.1707, 0.8399, 0.9376], ["O", 0.9292, 0.265, 0.6821], ["O", 0.5861, 0.5534, 0.1743], ["O", 0.9808, 0.7382, 0.0887], ["O", 0.5554, 0.8131, 0.4156], ["O", 0.3084, 0.8014, 0.4105], ["Al", 0.5507, 0.0981, 0.328], ["O", 0.4946, 0.5534, 0.5951], ["Al", 0.1744, 0.8765, 0.8013], ["Al", 0.3291, 0.4007, 0.0735], ["O", 0.4754, 0.8761, 0.8412], ["Ge", 0.9498, 0.5929, 0.8197], ["O", 0.7397, 0.6687, 0.5133], ["Ge", 0.2607, 0.6638, 0.4036], ["Ge", 0.2549, 0.1302, 0.7135], ["Al", 0.0258, 0.784, 0.6467], ["Al", 0.7193, 0.3328, 0.0043], ["O", 0.8185, 0.6703, 0.8211], ["Al", 0.5954, 0.19, 0.795], ["O", 0.0534, 0.1876, 0.2261], ["O", 0.3387, 0.0918, 0.6031], ["Al", 0.2681, 0.6389, 0.7007], ["Al", 0.6301, 0.5528, 0.5257], ["Al", 0.3593, 0.314, 0.374], ["O", 0.9426, 0.0686, 0.8678], ["O", 0.4224, 0.1824, 0.3938], ["Ge", 0.8141, 0.1145, 0.911], ["Ge", 0.132, 0.31, 0.2143], ["Al", 0.0014, 0.0493, 0.7374], ["O", 0.5868, 0.6664, 0.8622], ["O", 0.6481, 0.9262, 0.6513], ["O", 0.2689, 0.9992, 0.7992], ["Ge", 0.9074, 0.1893, 0.5622], ["O", 0.7671, 0.226, 0.5086], ["Al", 0.8464, 0.7523, 0.1552], ["O", 0.4684, 0.3839, 0.2908], ["Ge", 0.0568, 0.8978, 0.39], ["O", 0.112, 0.1325, 0.6923], ["Al", 0.3472, 0.3904, 0.7892], ["O", 0.6829, 0.3057, 0.1425], ["O", 0.9308, 0.99, 0.3528], ["O", 0.7517, 0.9216, 0.4654], ["Al", 0.4562, 0.7373, 0.8801], ["Al", 0.7955, 0.9365, 0.6055], ["O", 0.591, 0.5899, 0.3854], ["Al", 0.3964, 0.9967, 0.8807], ["Al", 0.0632, 0.6815, 0.224], ["O", 0.0468, 0.9096, 0.7317], ["O", 0.4437, 0.9615, 0.2644], ["O", 0.5022, 0.1466, 0.1868], ["O", 0.3132, 0.2484, 0.7781], ["Al", 0.0325, 0.1102, 0.3462], ["O", 0.8588, 0.8139, 0.6536], ["O", 0.7474, 0.6889, 0.0506], ["Al", 0.0954, 0.7354, 0.9997], ["Al", 0.6924, 0.5497, 0.0809], ["O", 0.3701, 0.5542, 0.3933], ["O", 0.8341, 0.4037, 0.3284], ["O", 0.215, 0.3175, 0.0945], ["O", 0.386, 0.7191, 0.0025], ["Al", 0.7964, 0.9275, 0.313], ["Al", 0.7096, 0.9917, 0.1223], ["O", 0.1716, 0.7496, 0.7123], ["O", 0.7081, 0.8737, 0.8764], ["O", 0.5056, 0.0732, 0.8135], ["O", 0.7125, 0.0912, 0.8006], ["O", 0.3702, 0.3584, 0.5172], ["Ge", 0.9018, 0.4705, 0.2162], ["O", 0.3569, 0.4319, 0.9311], ["O", 0.0645, 0.6344, 0.8923], ["Al", 0.7327, 0.3194, 0.3801], ["O", 0.147, 0.6166, 0.3321], ["Ge", 0.4627, 0.013, 0.1239], ["O", 0.8225, 0.9034, 0.1545], ["O", 0.5462, 0.0451, 0.4731], ["Ge", 0.8002, 0.6737, 0.657], ["O", 0.6249, 0.2358, 0.3329], ["O", 0.3528, 0.5231, 0.1574], ["O", 0.6477, 0.4642, 0.9662], ["Ge", 0.5489, 0.2936, 0.1949], ["O", 0.1817, 0.679, 0.1142], ["Al", 0.4808, 0.543, 0.2751], ["O", 0.4979, 0.4313, 0.7854], ["O", 0.9565, 0.6353, 0.6689], ["Al", 0.7141, 0.7346, 0.9113], ["O", 0.8188, 0.4648, 0.0925], ["Al", 0.6077, 0.9203, 0.505], ["O", 0.6824, 0.5735, 0.677], ["O", 0.7597, 0.1019, 0.0418], ["O", 0.3625, 0.0214, 0.0209], ["O", 0.9206, 0.6168, 0.241], ["O", 0.0415, 0.8117, 0.5063], ["O", 0.5973, 0.2673, 0.9183], ["O", 0.8934, 0.0496, 0.6244], ["O", 0.4668, 0.3419, 0.0765], ["Al", 0.6108, 0.9534, 0.8021], ["Al", 0.6714, 0.7147, 0.3832], ["Al", 0.4507, 0.1449, 0.5332], ["Al", 0.537, 0.5723, 0.7466], ["O", 0.2239, 0.3269, 0.3274], ["Al", 0.5157, 0.3942, 0.9377], ["O", 0.3998, 0.6621, 0.7646], ["O", 0.7683, 0.7728, 0.2941], ["Ge", 0.666, 0.2981, 0.5978], ["O", 0.0396, 0.4263, 0.1974], ["O", 0.9859, 0.2079, 0.447], ["O", 0.7127, 0.3223, 0.7316], ["Ge", 0.3617, 0.5002, 0.5444], ["Al", 0.4278, 0.8289, 0.3289], ["O", 0.9173, 0.4553, 0.8222], ["O", 0.0632, 0.8199, 0.2707], ["Al", 0.8537, 0.3342, 0.7843], ["O", 0.4149, 0.7105, 0.2371], ["O", 0.5799, 0.9484, 0.0672]]}, "structure_after_r2scan": {"lattice_angstrom": [[11.479, -0.297, -0.172], [-0.297, 11.942, -0.18], [-0.172, -0.18, 12.034]], "sites_fractional": [["O", 0.6682, 0.4063, 0.5055], ["O", 0.2724, 0.483, 0.6878], ["O", 0.5518, 0.2066, 0.6288], ["O", 0.2518, 0.6152, 0.5459], ["O", 0.831, 0.2769, 0.9234], ["O", 0.6827, 0.0211, 0.2751], ["O", 0.1526, 0.0283, 0.3943], ["Ge", 0.3347, 0.6516, 0.1185], ["O", 0.1893, 0.8407, 0.9386], ["O", 0.9427, 0.2822, 0.6901], ["O", 0.5869, 0.5553, 0.1789], ["O", 0.9858, 0.7496, 0.0869], ["O", 0.5545, 0.8063, 0.4119], ["O", 0.3083, 0.7955, 0.4083], ["Al", 0.5596, 0.1038, 0.3295], ["O", 0.4879, 0.5522, 0.5951], ["Al", 0.1786, 0.8741, 0.8046], ["Al", 0.318, 0.3865, 0.0659], ["O", 0.4723, 0.8765, 0.8449], ["Ge", 0.9492, 0.6031, 0.8198], ["O", 0.7373, 0.6686, 0.5169], ["Ge", 0.2582, 0.6567, 0.4015], ["Ge", 0.2565, 0.1235, 0.704], ["Al", 0.0255, 0.7895, 0.6457], ["Al", 0.7203, 0.3458, 0.0061], ["O", 0.8248, 0.6872, 0.8232], ["Al", 0.602, 0.1914, 0.7916], ["O", 0.0312, 0.1841, 0.2317], ["O", 0.3331, 0.0771, 0.5943], ["Al", 0.2598, 0.6363, 0.6946], ["Al", 0.6257, 0.5499, 0.528], ["Al", 0.3579, 0.307, 0.3711], ["O", 0.955, 0.0846, 0.8749], ["O", 0.4254, 0.1818, 0.3941], ["Ge", 0.8232, 0.1226, 0.9209], ["Ge", 0.1186, 0.3025, 0.2082], ["Al", 0.0028, 0.0457, 0.7476], ["O", 0.5879, 0.6711, 0.8599], ["O", 0.6443, 0.9266, 0.6496], ["O", 0.2682, 0.0023, 0.7953], ["Ge", 0.9257, 0.1943, 0.5761], ["O", 0.7817, 0.2348, 0.5133], ["Al", 0.8499, 0.7578, 0.1587], ["O", 0.467, 0.3781, 0.2865], ["Ge", 0.0671, 0.9048, 0.3946], ["O", 0.108, 0.127, 0.6839], ["Al", 0.3374, 0.3908, 0.7809], ["O", 0.6816, 0.2988, 0.1353], ["O", 0.9363, 0.99, 0.3644], ["O", 0.7507, 0.9238, 0.4677], ["Al", 0.4548, 0.7375, 0.8807], ["Al", 0.7955, 0.9384, 0.6065], ["O", 0.5878, 0.5812, 0.3883], ["Al", 0.3991, 0.9994, 0.8792], ["Al", 0.0665, 0.6888, 0.2191], ["O", 0.044, 0.9073, 0.7448], ["O", 0.4324, 0.9454, 0.2505], ["O", 0.4979, 0.1414, 0.193], ["O", 0.317, 0.2465, 0.7643], ["Al", 0.0383, 0.1134, 0.3542], ["O", 0.8596, 0.8187, 0.6502], ["O", 0.7458, 0.6954, 0.0502], ["Al", 0.1041, 0.7424, 0.0019], ["Al", 0.6866, 0.5579, 0.08], ["O", 0.3616, 0.5461, 0.3917], ["O", 0.8356, 0.4189, 0.3302], ["O", 0.1972, 0.3031, 0.0875], ["O", 0.3974, 0.7047, 0.0047], ["Al", 0.7964, 0.9265, 0.3189], ["Al", 0.7176, 0.9969, 0.1283], ["O", 0.1715, 0.7516, 0.7098], ["O", 0.7125, 0.88, 0.8757], ["O", 0.5071, 0.0718, 0.8052], ["O", 0.7179, 0.0935, 0.8093], ["O", 0.3607, 0.3556, 0.5122], ["Ge", 0.8994, 0.4741, 0.2132], ["O", 0.3447, 0.4182, 0.9263], ["O", 0.0727, 0.6386, 0.8941], ["Al", 0.7434, 0.3267, 0.3897], ["O", 0.1394, 0.6137, 0.3235], ["Ge", 0.4601, 0.0079, 0.1226], ["O", 0.8242, 0.9051, 0.1648], ["O", 0.5425, 0.0382, 0.4646], ["Ge", 0.7976, 0.679, 0.66], ["O", 0.6347, 0.2402, 0.3322], ["O", 0.3448, 0.511, 0.1507], ["O", 0.6369, 0.4683, 0.969], ["Ge", 0.5463, 0.29, 0.1899], ["O", 0.1866, 0.6835, 0.1149], ["Al", 0.4778, 0.5362, 0.2757], ["O", 0.4912, 0.4342, 0.785], ["O", 0.9541, 0.6403, 0.6703], ["Al", 0.7186, 0.7438, 0.913], ["O", 0.8113, 0.4679, 0.0896], ["Al", 0.603, 0.9177, 0.5031], ["O", 0.6808, 0.5743, 0.6795], ["O", 0.7805, 0.1012, 0.051], ["O", 0.3637, 0.0271, 0.0152], ["O", 0.9197, 0.6215, 0.2291], ["O", 0.0509, 0.8276, 0.5127], ["O", 0.5946, 0.2702, 0.9135], ["O", 0.8913, 0.0571, 0.6354], ["O", 0.4582, 0.331, 0.072], ["Al", 0.6136, 0.9562, 0.801], ["Al", 0.6715, 0.7091, 0.3851], ["Al", 0.4474, 0.1337, 0.5267], ["Al", 0.5334, 0.5731, 0.7469], ["O", 0.2193, 0.3167, 0.319], ["Al", 0.5062, 0.3874, 0.9337], ["O", 0.3949, 0.6598, 0.764], ["O", 0.7702, 0.7712, 0.2984], ["Ge", 0.6714, 0.2947, 0.5969], ["O", 0.0334, 0.4208, 0.1894], ["O", 0.0043, 0.2079, 0.4621], ["O", 0.7141, 0.3112, 0.7344], ["Ge", 0.3496, 0.4955, 0.5406], ["Al", 0.4264, 0.8219, 0.3228], ["O", 0.8998, 0.4695, 0.8276], ["O", 0.0632, 0.8218, 0.2781], ["Al", 0.859, 0.3361, 0.7925], ["O", 0.4163, 0.6961, 0.2403], ["O", 0.5827, 0.9534, 0.0669]]}, "run_times": ["r²SCAN and HSE06 on the channel's crystal in our DFT code (8 atoms): 8 s on 16 vCPUs (Intel Xeon).", "melt and quench of the insulator on the channel with PET-MAD, 10 runs (294 atoms): 776 to 1,284 s each on 16 vCPUs (AMD EPYC, Intel Xeon).", "r²SCAN relaxation of the stack in our DFT code, 10 runs (390 atoms): 145 to 446 s each on 16 vCPUs (AMD EPYC, Intel Xeon).", "melt, quench and vibrations of the glass with PET-MAD, on its energy's gradient, 6 runs (122 atoms): 2,805 to 4,140 s each on 4 vCPUs (AMD EPYC, Intel Xeon).", "r²SCAN relaxation of the glass in our DFT code, 6 runs (122 atoms): 153 to 290 s each on 16 vCPUs (AMD EPYC, Intel Xeon).", "levels of the glass in our DFT code, once with HSE06 and twice with dielectric-dependent PBE0, 6 runs (122 atoms): 245 to 768 s each on 16 vCPUs (AMD EPYC, Intel Xeon)."]}